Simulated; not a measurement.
{"formula": "La2AlSi", "space_group": "Amm2", "property": "magnetic moments under pressure", "method": {"name": "r²SCAN, from cells of slightly less and more volume with the shape and atoms relaxed, at 0 K", "program": "dft", "known_error": "In our tests of r²SCAN on three strongly magnetic metals, the net moment's fall with pressure was within 12% of the measured one in two of them, but three times too small in YFe₂, and in 29 crystals whose d ln m/d ln V was 1 or more, another meta-GGA found no magnetic order in half, and typically differed by a factor of two in the rest."}, "notes": ["The remaining notes are on the crystal's structure and ground state.", "r²SCAN can give a metal moments that are too large, or that the real one lacks, and can choose the wrong order."], "values": {"log_moment_slope_with_log_volume": 0.2, "hydrostatic_bulk_modulus_GPa": 57.3}, "structure": {"cell": {"a": 4.161, "b": 4.576, "c": 11.637}, "sites": [["La", "2a", 0, 0, 0], ["La", "2b", 0.5, 0, 0.2871], ["Al", "2a", 0, 0, 0.7055], ["Si", "2b", 0.5, 0, 0.5758]], "relaxed_in": "r²SCAN", "starting_structure": "a calculated one from the Alexandria database"}, "ground_state": {"method": "r²SCAN", "program": "dft", "energy_above_hull_meV_per_atom": 0, "magnetic_order": "antiferromagnetic"}, "notes_on_the_results": {"notes": ["With 2% less and more volume (steps of 0.02 in ln V), and the shape and atoms relaxed, in the same magnetic order, the pressure changes by +1.19 and −1.11 GPa, which is a bulk modulus of 57.3 GPa. Each 1% of volume changes a by 0.32%, b by 0.37% and c by 0.32%.", "The integral of the spin density's size, which is 0.22 μB per atom, changes by −0.53% when squeezed and by +0.26% when stretched, so d ln m/d ln V is 0.20."]}, "run_times": {"this_property": ["r²SCAN relaxation in a fixed cell, 7 runs (8 atoms, 420 k-points, spin-polarised): from 69 s (2 steps) to 2.0 min (4 steps) on 16 vCPUs (AMD EPYC), summing to 11 min."]}}